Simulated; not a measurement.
{"formula": "Sr4InGa3", "space_group": "Pmm2", "property": "relaxed structure and formation energy", "method": {"name": "r²SCAN", "program": "dft", "known_error": "On alloys and other crystals with few anions or none in our tests, it missed measured formation enthalpies by 0.05 eV per atom and volumes by 1.5% on average. Its competing phases and elements may have used any of our builds. Put on one zero, their energies agreed within 0.13 meV per atom in nine of ten, but about one magnetic run in fifty ended in another state."}, "notes": ["A learned potential took the relaxation's first steps, and DFT finished it. No distortion of lower symmetry was looked for, except any that an order of spins or orbitals brings, so the crystal may be unstable against one.", "The hull is built from a list of measured and predicted phases of these elements, in the same method. Most of those were relaxed by a learned potential and then loosely by DFT, which in a few left the potential's cell as it was.", "The states at the Fermi level are averaged over about 0.1 eV.", "A label such as Sr1 counts that element's sites, in the structure's order.", "The formation energy is relative to fcc Sr (ferromagnetic in r²SCAN, unlike the real metal; the moments lower that metal by about 8 meV per Sr atom), tetragonal In and α-Ga.", "Our list of phases has no other structure of this formula, so none was compared."], "values": {"formation_energy_eV_per_atom": -0.482, "energy_above_hull_meV_per_atom": 35, "cohesive_energy_eV_per_atom": 2.74, "band_gap_eV": 0.0, "states_at_fermi_level_per_eV_per_atom": 0.72, "unenhanced_sommerfeld_coefficient_mJ_per_K2_per_mol_of_atoms": 1.69, "density_g_per_cm3": 4.29, "volume_Å3_per_atom": 32.63, "magnetic_order": "none", "dimensions_of_bonding": 3, "is_polar": true, "nearest_neighbours_Å": {"Ga–Ga": 2.6, "In–Ga": 2.78, "Sr–Ga": 3.34, "Sr–In": 3.44}, "neighbours": {"Sr1": "6 Ga (2 at 3.34 and 4 at 3.45 Å), 1 In at 3.60 Å and 6 Sr (2 at 3.99 and 4 at 4.23 Å)", "Sr2": "5 Ga (4 at 3.42 and 1 at 3.55 Å), 2 In at 3.51 Å and 6 Sr (2 at 4.16 and 4 at 4.18 Å)", "Sr3": "7 Ga (2 at 3.35 and 5 at 3.45 Å) and 6 Sr (2 at 3.99 and 4 at 4.18 Å)", "Sr4": "4 In at 3.44 Å, 3 Ga (2 at 3.56 and 1 at 3.62 Å) and 6 Sr (2 at 4.16 and 4 at 4.23 Å)", "In": "2 Ga at 2.78 Å (108° apart) and 7 Sr (4 at 3.44, 2 at 3.51 and 1 at 3.60 Å)", "Ga1 and Ga3": "2 Ga at 2.60 Å (120° apart) and 7 Sr at 3.34 to 3.62 Å", "Ga2": "2 In at 2.78 Å (108° apart) and 7 Sr (4 at 3.42, 1 at 3.45 and 2 at 3.56 Å)"}, "lowest_mixture_of_other_formulas": [{"formula": "Sr8Ga7", "space_group": "P2_13", "share_of_atoms": 0.625, "formation_energy_eV_per_atom": -0.481, "structure_is_from": "the Materials Project"}, {"formula": "SrIn", "space_group": "Fdd2", "share_of_atoms": 0.25, "formation_energy_eV_per_atom": -0.564, "structure_is_from": "the Materials Project"}, {"formula": "SrGa2", "space_group": "P6/mmm", "share_of_atoms": 0.125, "formation_energy_eV_per_atom": -0.602, "structure_is_from": "the Materials Project"}], "energy_above_that_mixture_meV_per_atom": 35}, "structure": {"cell": {"a": 4.491, "b": 4.848, "c": 11.989}, "sites": [["Sr", "1a", 0, 0, 0], ["Sr", "1b", 0, 0.5, 0.4877], ["Sr", "1c", 0.5, 0, 0.2747], ["Sr", "1d", 0.5, 0.5, 0.7798], ["In", "1a", 0, 0, 0.6993], ["Ga", "1b", 0, 0.5, 0.1912], ["Ga", "1c", 0.5, 0, 0.5625], ["Ga", "1d", 0.5, 0.5, 0.0821]], "relaxed_in": "r²SCAN", "before_relaxation": {"source": "a calculated one from the Alexandria database", "space_group": "Pmm2", "cell": {"a": 4.516, "b": 4.802, "c": 12.173}, "sites": [["Sr", "1a", 0, 0, 0], ["Sr", "1b", 0, 0.5, 0.4868], ["Sr", "1c", 0.5, 0, 0.2752], ["Sr", "1d", 0.5, 0.5, 0.7837], ["In", "1a", 0, 0, 0.7034], ["Ga", "1b", 0, 0.5, 0.1932], ["Ga", "1c", 0.5, 0, 0.5587], ["Ga", "1d", 0.5, 0.5, 0.0803]]}}, "notes_on_the_results": {"notes": ["No moments survive from a start with parallel spins."]}, "run_times": {"relaxation_and_ground_state": ["The learned potential PET-MAD, first guess at the structure, which DFT may not use (8 atoms): 15 s on 4 vCPUs (AMD EPYC).", "r²SCAN single point, 4 runs (8 atoms): from 21 s (120 k-points, light settings) to 49 s (40 k-points, spin-polarised) on 4 vCPUs (AMD EPYC), summing to 2.7 min.", "r²SCAN relaxation (8 atoms, 168 k-points, 5 steps): 14 s on 16 vCPUs (AMD EPYC).", "r²SCAN single point with band energies (8 atoms, 160 k-points, bands at 177 k-points): 13 s on 16 vCPUs (AMD EPYC).", "Together these used 19 vCPU-minutes."]}}